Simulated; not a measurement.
{"formula": "NaTlInCl3", "space_group": "P2_1/m", "property": "spin–orbit splittings at the band edges", "method": {"name": "r²SCAN with spin–orbit coupling", "program": "dft", "known_error": "In our tests on 11 semiconductors with no atom heavier than tellurium, r²SCAN's split-off energies were typically 5% under the measured ones (in Carrier and Wei, arXiv:cond-mat/0403409), while its gaps are usually too narrow, and its spin splittings have had only one test against measurement (Sakano et al., arXiv:1205.3005)."}, "notes": ["The bands, and so the gap, were made self-consistent with spin–orbit coupling, with no atom moved.", "The crystal has an inversion, which with time reversal keeps every level twofold, so no band's spins are split.", "The remaining notes are on the crystal's structure and ground state.", "Without spin–orbit coupling, the gap in r²SCAN+rVV10 of a halide of Tl or Pb is typically about 10% too narrow.", "With spin–orbit coupling a gap in r²SCAN+rVV10 is usually too narrow, so it needn't be nearer the real one than the gap without."], "structure": {"cell": {"a": 8.639, "b": 4.063, "c": 9.368, "beta": 97.17}, "sites": [["Na", "2e", 0.104, 0.25, 0.1608], ["Tl", "2e", 0.6238, 0.25, 0.1519], ["In", "2e", 0.6487, 0.25, 0.5083], ["Cl", "2e", 0.1188, 0.25, 0.8706], ["Cl", "2e", 0.1474, 0.25, 0.4523], ["Cl", "2e", 0.6609, 0.25, 0.796]], "relaxed_in": "r²SCAN+rVV10", "starting_structure": "a calculated one from the Alexandria database"}, "values": {"r²SCAN_gap_without_the_coupling_eV": 1.05, "r²SCAN_gap_with_the_coupling_eV": 0.93, "valence_top_at": "Γ", "conduction_bottom_at": "Γ", "valence_spin_splitting_meV": 0, "valence_spin_splitting_coefficient_α_eV_Å": 0, "conduction_spin_splitting_meV": 0, "conduction_spin_splitting_coefficient_α_eV_Å": 0}, "ground_state": {"method": "r²SCAN+rVV10", "program": "dft", "energy_above_hull_meV_per_atom": 68, "magnetic_order": "none"}, "notes_on_the_results": {"notes": ["Without the coupling, neither edge is a threefold level that lies clear of the other bands, so no split-off energy is given."]}, "run_times": {"this_property": ["r²SCAN single point, 2 runs (12 atoms): 10 s (36 k-points) and 22 s (120 k-points) on 4 vCPUs (Intel Xeon).", "r²SCAN single point with band energies (12 atoms, 36 k-points, bands at 84 k-points): 10 s on 16 vCPUs (Intel Xeon).", "r²SCAN single point with band energies (12 atoms, 36 k-points, bands at 10 k-points): 15 s on 4 vCPUs (Intel Xeon).", "r²SCAN+SOC single point with band energies (12 atoms, 36 k-points, with a search for the band edges over many further k-points): 19 s on 16 vCPUs (Intel Xeon).", "Together these used 11 vCPU-minutes."]}}